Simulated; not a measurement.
{"formula": "BaCoZn2Ga", "space_group": "P4/mmm", "property": "relaxed structure and formation energy", "method": {"name": "r²SCAN", "program": "dft", "known_error": "On magnetic metals in our tests, it missed measured formation enthalpies by 0.08 eV per atom and volumes by 2% on average. Its competing phases and elements may have used any of our builds. Put on one zero, their energies agreed within 0.13 meV per atom in nine of ten, but about one magnetic run in fifty ended in another state."}, "notes": ["A learned potential took the relaxation's first steps, and DFT finished it. No distortion of lower symmetry was looked for, except any that an order of spins or orbitals brings, so the crystal may be unstable against one.", "The hull is built from a list of measured and predicted phases of these elements, in the same method. Most of those were relaxed by a learned potential and then loosely by DFT, which in a few left the potential's cell as it was.", "In our tests the cohesive energies of 22 transition metals missed by 0.4 eV per atom on average, and a compound carries its elements' errors in proportion.", "The states at the Fermi level are averaged over about 0.1 eV.", "Our list of phases has no other structure of this formula, so none was compared.", "r²SCAN puts the magnetic metals Cr, Fe and Co too low in energy beside many of their compounds, so one that has been made can seem unstable, most of all where that element is among its competing phases. In our tests, the formation energies of CoSb, Co₂P, Zr₂Co, HfCo₂, FeGe, FeSi and Cr₃Si lay about 0.1 to 0.2 eV per atom above measured ones, but those of Pt's alloys with Cr or Fe (CrPt₃, FePt, FePt₃ and Fe₃Pt) lay about as far below."], "caution": "Some of these results are doubtful; see the notes after them.", "structure": {"cell": {"a": 4.771, "c": 4.61}, "sites": [["Ba", "1a", 0, 0, 0], ["Co", "1d", 0.5, 0.5, 0.5], ["Zn", "2e", 0, 0.5, 0.5], ["Ga", "1c", 0.5, 0.5, 0]], "relaxed_in": "r²SCAN", "before_relaxation": {"source": "a calculated one from the Alexandria database", "space_group": "P4/mmm", "cell": {"a": 4.818, "c": 4.643}, "sites": [["Ba", "1a", 0, 0, 0], ["Co", "1d", 0.5, 0.5, 0.5], ["Zn", "2e", 0, 0.5, 0.5], ["Ga", "1c", 0.5, 0.5, 0]]}}, "values": {"formation_energy_eV_per_atom": -0.208, "energy_above_hull_meV_per_atom": 95, "cohesive_energy_eV_per_atom": 2.72, "band_gap_eV": 0.0, "states_at_fermi_level_per_eV_per_atom": 0.28, "unenhanced_sommerfeld_coefficient_mJ_per_K2_per_mol_of_atoms": 0.67, "density_g_per_cm3": 6.28, "volume_Å3_per_atom": 20.99, "magnetic_order": "antiferromagnetic", "kind_of_order_is_decided_in_this_method": true, "net_moment_μB_per_formula_unit": 0.0, "dimensions_of_bonding": 3, "is_polar": false, "nearest_neighbours_Å": {"Co–Ga": 2.3, "Co–Zn": 2.39, "Ba–Zn": 3.32}, "neighbours": {"Ba": "8 Zn at 3.32 Å and 4 Ga at 3.37 Å [cuboctahedron]", "Co": "2 Ga at 2.30 Å and 4 Zn at 2.39 Å", "Zn": "2 Co at 2.39 Å (180° apart), 4 Ba at 3.32 Å and 4 Ga at 3.32 Å", "Ga": "2 Co at 2.30 Å (180° apart), 8 Zn at 3.32 Å and 4 Ba at 3.37 Å"}, "shortest_distances_of_other_pairs_Å": {"Zn–Zn": 3.37}, "lowest_mixture_of_other_formulas": [{"formula": "BaZn5", "space_group": "Cmcm", "share_of_atoms": 0.48, "formation_energy_eV_per_atom": -0.26, "structure_is_from": "the Materials Project"}, {"formula": "BaGa2", "space_group": "P6/mmm", "share_of_atoms": 0.21, "formation_energy_eV_per_atom": -0.577, "structure_is_from": "the Materials Project"}, {"formula": "Co", "share_of_atoms": 0.2}, {"formula": "Ba5Ga6", "space_group": "P6_3/mcm", "share_of_atoms": 0.11, "formation_energy_eV_per_atom": -0.515, "structure_is_from": "the Materials Project"}], "energy_above_that_mixture_meV_per_atom": 95}, "notes_on_the_results": {"notes": ["The formation energy is relative to bcc Ba, ferromagnetic fcc Co (lower in r²SCAN than its usual form), hcp Zn and α-Ga.", "Only some starts reach its moments, and DFT often gives such a metal moments that the real one lacks, so this one's may not be real.", "It has no gap, as the valence and conduction bands overlap, by at least 0.24 eV."]}, "run_times": {"relaxation_and_ground_state": ["The learned potential PET-OMat, first guess at the structure, which DFT may not use (5 atoms): 7 s on 4 vCPUs (AMD EPYC).", "r²SCAN single point, 14 runs: from 6 s (5 atoms, 320 k-points, light settings) to 20 s (10 atoms, 160 k-points, spin-polarised, light settings) on 4 vCPUs (AMD EPYC), summing to 2.8 min.", "r²SCAN single point (10 atoms, 432 k-points, spin-polarised): 12 s on 16 vCPUs (AMD EPYC).", "r²SCAN relaxation, 2 runs (5 atoms, 360 k-points): 11 s (4 steps) and 12 s (5 steps) on 4 vCPUs (AMD EPYC).", "r²SCAN relaxation (10 atoms, 192 k-points, spin-polarised, 5 steps): 14 s on 16 vCPUs (AMD EPYC).", "r²SCAN single point with band energies, 4 runs (10 atoms, 432 k-points, spin-polarised): from 16 s (bands at 33 k-points) to 28 s (bands at 352 k-points) on 16 vCPUs, summing to 85 s.", "Together these used 43 vCPU-minutes."]}}